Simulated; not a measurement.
{"formula": "Fe2TaAl", "space_group": "Fm-3m", "property": "effective masses", "method": {"name": "r²SCAN without spin–orbit coupling or phonons, as the bare bands' conductivity masses, averaged over each edge's carriers at 300 K", "program": "The DFT code and BoltzTraP2 26.3.1", "known_error": "We have no test on the edges of a gap that may lie between d levels, whose masses depend strongly on the functional."}, "notes": ["The distance to the next band is the least at one k-point, among the states within 0.1 eV of the edge.", "Spin–orbit coupling on its heavy atoms can change the masses markedly.", "Spin–orbit coupling splits a degenerate valence top, and in our tests on nine cubic crystals made the holes' density-of-states mass 1.8 times lighter.", "The remaining notes are on the crystal's structure and ground state.", "In an intermetallic compound, boride, carbide or silicide of a transition metal, the gap in r²SCAN can be too wide as well as too narrow."], "caution": "Some of these results are doubtful; see the notes after them.", "structure": {"cell": {"a": 5.865}, "sites": [["Fe", "8c", 0.25, 0.25, 0.25], ["Ta", "4a", 0, 0, 0], ["Al", "4b", 0.5, 0.5, 0.5]], "relaxed_in": "r²SCAN", "starting_structure": "a calculated one from the Open Quantum Materials Database"}, "values": {"electron_mass_mₑ": 1.2, "electron_density_of_states_mass_mₑ": 6.4, "effective_density_of_conduction_states_at_300_K_per_cm3": 4.1e+20, "conduction_bottom_at": "X", "distance_to_the_next_conduction_band_eV": 0.0, "hole_mass_mₑ": 0.86, "hole_density_of_states_mass_mₑ": 1.6, "effective_density_of_valence_states_at_300_K_per_cm3": 5.3e+19, "valence_top_at": "Γ", "distance_to_the_next_valence_band_eV": 0.0}, "ground_state": {"method": "r²SCAN", "program": "dft", "energy_above_hull_meV_per_atom": 0, "magnetic_order": "none"}, "notes_on_the_results": {"notes": ["Three bands meet at the valence top.", "HSE06 puts the valence top at X, so the holes' masses may differ from these.", "The gap of these bands, 0.73 eV, is well under HSE06's with spin–orbit coupling, 1.57, but HSE06 can overstate the gaps of such compounds, so either may be the nearer."]}, "run_times": {"this_property": ["r²SCAN single point with band energies, 7 runs (4 atoms, 432 k-points): from 4 s (bands at 45 k-points) to 8 s (bands at 320 k-points) on 4 vCPUs (AMD EPYC), summing to 41 s.", "BoltzTraP2, band interpolation and Boltzmann transport (4 atoms, 5 bands, 498 irreducible k-points): 32 s on 4 vCPUs (AMD EPYC).", "Together these used 4.9 vCPU-minutes."]}}